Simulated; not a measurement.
{"formula": "La2Cu4Zn5", "space_group": "Fmmm", "property": "Bader charges", "method": {"name": "r²SCAN, with Bader's analysis of the density", "program": "our DFT code", "known_error": "In our tests on over 100 crystals, our DFT code's and VASP's mean charges of an element differed by 0.01 e in the median, and by about 0.3 e at most, in perchlorates, where our DFT code's match a calculation with all the electrons."}, "notes": ["A Bader charge is not an oxidation state: in a salt it's usually smaller, and in an alloy it also counts how the atoms share the space.", "Our own script averages the atoms' charges, and gives any maximum of the density on a bond between two like atoms of a non-metal or metalloid to those atoms.", "Electrons between the atoms, as in an electride, count as an atom's unless the density has a maximum there."], "values": {"mean_charges_e": {"La": 1.44, "Cu": -0.47, "Zn": -0.2}, "mean_basin_volumes_Å3": {"La": 22.4, "Cu": 16.4, "Zn": 16.6}}, "structure": {"cell": {"a": 5.336, "b": 9.103, "c": 15.922}, "sites": [["La", "8i", 0, 0, 0.3643], ["Cu", "16m", 0, 0.1544, 0.1295], ["Zn", "4a", 0, 0, 0], ["Zn", "8e", 0.25, 0.25, 0], ["Zn", "8f", 0.25, 0.25, 0.25]], "relaxed_in": "r²SCAN", "starting_structure": "a calculated one from the Alexandria database"}, "ground_state": {"method": "r²SCAN", "program": "our DFT code", "energy_above_hull_meV_per_atom": 26, "magnetic_order": "none"}, "run_times": {"this_property": ["Our DFT code, r²SCAN single point with Bader charges (11 atoms, 448 k-points): 56 s on 4 vCPUs (AMD EPYC)."]}}